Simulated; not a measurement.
{"formula": "Cu2CoSe4", "space_group": "C2/m", "property": "optical response and colour of a metal", "method": {"name": "r²SCAN", "program": "dft", "known_error": "In our tests on 21 metals, its reflectance near 633 nm missed the measured one by 4 percentage points in the median, but by 19 to 28 in copper, TiN and AuAl₂, and in an earlier test by 38 in VN."}, "notes": ["The spectrum is that of independent particles, without local fields or spin–orbit coupling. The free electrons' damping isn't calculated, but taken as 0.1 eV. The transitions between bands are smeared by 0.1 eV, and their lifetimes, which would smooth peaks and dips, are left out.", "A reflectance is a flat surface's at normal incidence, and the colour is that of its mirror reflection in daylight. They and ε are means over polarisations. The film is free-standing and has that mean ε, and the sunlight is AM1.5G. The sphere is far smaller than the wavelength, and a value for a range is a mean over photon energy.", "r²SCAN puts the filled d bands of Cu too high, so any transitions from them begin too low, in a true metal by some tenths of an eV.", "The lowest plasmon is taken as the first energy at which ε₁ rises through zero with an ε₂ under 2, or under 5 if that zero is sharp. The strongest peak of energy loss can lie far higher. Over 8 eV ε₁ often grazes zero, so the plasmon can be many eV wide, and another zero could have counted. Its energy hasn't been tested against measurement."], "values": {"unscreened_plasma_energy_of_free_electrons_eV": 3.61, "least_unscreened_plasma_energy_over_polarisations_eV": 2.94, "polarisation_of_plasmon_and_onset": "in the direction in which the crystal conducts best", "lowest_plasmon_eV": 20.59, "interband_onset_eV": null, "reflectance_percent": {"450 nm": 58, "550 nm": 65, "633 nm": 63, "650 nm": 63}, "permittivity_at_633_nm": {"ε1": -8.0, "ε2": 20}, "interband_ε2": {"0.5 eV": 48, "0.75 eV": 61, "1 eV": 50, "1.25 eV": 39, "1.5 eV": 29, "2 eV": 19, "3 eV": 7.3, "5 eV": 4.9}, "plasmonic_quality_−ε1/ε2_at_633_nm": 0.4, "colour_CIELAB": {"L*": 84, "a*": -3, "b*": 6, "C*": 6}, "sunlight_absorbed_by_an_opaque_piece_percent": 37, "daylight_through_a_10_nm_film_percent": 25, "width_of_hyperbolic_range_eV": 0.0, "absorption_of_a_small_sphere_in_water_um2_per_um3": {"400 to 700 nm": 23, "700 to 1350 nm": 4.4}, "mean_interband_ε2_from_800_to_2500_nm": 46}, "structure": {"cell": {"a": 11.803, "b": 3.698, "c": 6.2, "beta": 118.31}, "sites": [["Cu", "4i", 0.2786, 0, 0.2965], ["Co", "2a", 0, 0, 0], ["Se", "4i", 0.0975, 0, 0.4391], ["Se", "4i", 0.3677, 0, 0.0045]], "relaxed_in": "r²SCAN", "starting_structure": "a calculated one from the Alexandria database"}, "ground_state": {"method": "r²SCAN", "program": "dft", "energy_above_hull_meV_per_atom": 126, "magnetic_order": "none"}, "notes_on_the_results": {"notes": ["The free electrons' plasma energy is 3.61 eV (4.1 at 59° from a, 3.7 along b and 2.9 at 31° from c). The plasmon is given for light polarised in the direction in which the crystal conducts best. That polarisation's ε₁ first rises through zero at 4.47 eV, but with an ε₂ of 5.3 that is too damped to count as a plasmon. The lowest zero that is sharp, or has little loss, is the plasmon at 20.59 eV.", "Up to 8 eV, the mean ε₂ of the transitions between bands has local peaks of 64 at 0.8 eV and 6.0 at 6.1 eV. For light polarised in the direction in which the crystal conducts best, the ε₂ of the transitions between bands is already over 1 at 0.3 eV, the lowest energy that is looked at, so no onset is given. A clear window, in which it stays under 1 just above the plasmon, is looked for only where the plasmon lies under 5 eV.", "At 633 nm, by axis, ε is −16 + 19i at 6° from a, −8.5 + 19i along b and 0.15 + 22i nearly perpendicular to the ab plane. Depending on the polarisation, the reflectance runs from 55 to 71%, a contrast of 16 points.", "The absorption of a small sphere of it in water has no strong, clear peak between 0.5 and 5 eV, but rises to 61 μm² per μm³ by 5 eV. The sphere's plasmon needs ε₁ near −3.5 and a small ε₂.", "From 3.45 eV to 6.01 eV, ε₁ is negative for one polarisation and positive for another, and that is the widest of several such stretches. But to count as hyperbolic it has to be larger in size than ε₂ in both, and no such range is 0.05 eV wide. Within that stretch it comes nearest at 3.72 eV, where ε is −2.0 + 6.6i at 4° from a and 1.6 + 4.2i along b."]}, "run_times": {"this_property": ["r²SCAN single point with independent-particle optics (7 atoms, 560 k-points, 102 bands, k·p interpolation between the k-points): 3.3 min on 4 vCPUs (Intel Xeon)."]}}